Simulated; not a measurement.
{"formula": "CaCo2F6", "space_group": "P-31m", "property": "relaxed structure and formation energy", "method": {"name": "r²SCAN+U (U = 2.3 eV on Co)", "program": "dft", "known_error": "On oxides and halides with a U in our tests, it missed measured formation enthalpies by 0.03 eV per atom and volumes by 1% on average. Its competing phases and elements may have used any of our builds. Put on one zero, their energies agreed within 0.13 meV per atom in nine of ten, but about one magnetic run in fifty ended in another state."}, "notes": ["A learned potential took the relaxation's first steps, and DFT finished it. No distortion of lower symmetry was looked for, except any that an order of spins or orbitals brings, so the crystal may be unstable against one.", "The hull is built from a list of measured and predicted phases of these elements, in the same method. Most of those were relaxed by a learned potential and then loosely by DFT, which in a few left the potential's cell as it was.", "The energies of the metals with a U, and of O₂, F₂ and Cl₂, each have a shift that is fitted to measured formation enthalpies.", "In our tests on fluorides of Cr and Co, the method favoured the metal's higher valence by about 0.2 eV per metal atom, which bears on the energy above the hull.", "The formation energy is relative to fcc Ca, Co's fitted energy and F₂'s fitted energy.", "Our list of phases has no other structure of this formula, so none was compared.", "In our tests on five chlorides and bromides, the gap in r²SCAN with a U was up to 1.5 eV too narrow. We have tested no fluoride, whose gap may be several eV too narrow.", "r²SCAN+U can choose the wrong magnetic order, or give one to a crystal that really has none."], "caution": "Some of these results are doubtful; see the notes after them.", "values": {"formation_energy_eV_per_atom": -2.97, "energy_above_hull_meV_per_atom": 26, "band_gap_eV": 3.94, "gap_is_direct": true, "least_direct_gap_eV": 3.94, "density_g_per_cm3": 3.83, "volume_Å3_per_atom": 13.08, "magnetic_order": "ferromagnetic", "kind_of_order_is_decided_in_this_method": false, "net_moment_μB_per_formula_unit": 6.0, "dimensions_of_bonding": 3, "is_polar": false, "nearest_neighbours_Å": {"Co–F": 2.04, "Ca–F": 2.27}, "neighbours": {"Ca": "6 F at 2.27 Å [CaF₆ octahedron]", "Co": "6 F at 2.04 Å [CoF₆ octahedron, angles 83 to 95°]", "F": "2 Co at 2.04 Å (97° apart) and 1 Ca at 2.27 Å"}, "shortest_distances_of_other_pairs_Å": {"Co–Co": 3.07, "Ca–Co": 3.9}, "lowest_mixture_of_other_formulas": [{"formula": "CoF2", "space_group": "P4_2/mnm", "share_of_atoms": 0.667, "formation_energy_eV_per_atom": -2.363, "structure_is_from": "the Materials Project"}, {"formula": "CaF2", "space_group": "Fm-3m", "share_of_atoms": 0.333, "formation_energy_eV_per_atom": -4.259, "structure_is_from": "the Materials Project"}], "energy_above_that_mixture_meV_per_atom": 26}, "structure": {"cell": {"a": 5.313, "c": 4.817}, "sites": [["Ca", "1a", 0, 0, 0], ["Co", "2d", "1/3", "2/3", 0.5], ["F", "6k", 0.3475, 0, 0.2757]], "relaxed_in": "r²SCAN+U (U = 2.3 eV on Co)", "before_relaxation": {"source": "a calculated one from the Alexandria database", "space_group": "P-31m", "cell": {"a": 5.354, "c": 4.903}, "sites": [["Ca", "1a", 0, 0, 0], ["Co", "2d", "1/3", "2/3", 0.5], ["F", "6k", 0.348, 0, 0.2759]]}}, "notes_on_the_results": {"notes": ["Another state ties with parallel spins, which are shown by convention.", "Through its 6 F, Ca shares corners with 12 Co. Through its 6 F, Co shares edges with 3 Co, and corners with 6 Ca.", "The relaxed crystal is itself among the listed phases, one from Alexandria.", "The magnetic order is undecided, since the lowest states are too close to rank with confidence.", "The gap depends on the order: in r²SCAN+U and on the same k-points, another state, with opposed spins and no net moment, has a gap that is 0.05 eV wider.", "Occupations of the d shells' natural orbitals, out of 1 for each spin, with U = 2.3 eV on Co: Co, majority 1.00 × 5 and minority 1.00 × 2, 0.09 × 2, 0.03.", "The electrons with a U may settle in several states, and this is the lowest that a search found in this cell.", "The band gap is direct, at Γ. Both edges of the gap belong to the minority spin."]}, "run_times": {"relaxation_and_ground_state": ["The learned potential PET-OMat, first guess at the structure, which DFT may not use (9 atoms): 9 s on 4 vCPUs (AMD EPYC).", "r²SCAN+U single point, 17 runs: from 5 s (9 atoms, 96 k-points, light settings) to 16 s (18 atoms, 48 k-points, spin-polarised, light settings) on 4 vCPUs (AMD EPYC), summing to 2.8 min.", "r²SCAN+U single point, 2 runs (spin-polarised): 8 s (18 atoms, 196 k-points) and 11 s (36 atoms, 48 k-points, light settings) on 16 vCPUs (AMD EPYC).", "r²SCAN+U search for the lowest filling of the orbitals, 2 runs (9 atoms, 3×3×3 k-mesh, spin-polarised, light settings): 5 to 12 s each on 4 vCPUs (AMD EPYC).", "r²SCAN+U relaxation (9 atoms, 96 k-points, spin-polarised, 5 steps): 13 s on 4 vCPUs (AMD EPYC).", "r²SCAN+U single point with band energies (9 atoms, 392 k-points, bands at 82 k-points, spin-polarised): 10 s on 16 vCPUs (AMD EPYC).", "r²SCAN+U single point with band energies (9 atoms, 392 k-points, bands at 3 k-points, spin-polarised): 13 s on 4 vCPUs (AMD EPYC).", "Together these used 22 vCPU-minutes."]}}